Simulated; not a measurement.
{"formula": "Cs2Rb2HgP2", "space_group": "R-3m", "property": "band gap", "method": {"name": "HSE06, without phonons or spin–orbit coupling, but for the values that name the coupling", "program": "dft", "known_error": "In our tests on 150 semiconductors to which it gave 1 to 4 eV, HSE06 missed the measured gap by 0.3 eV on average, and was up to about 1 eV too narrow in ionic ones."}, "notes": ["The change that spin–orbit coupling makes to the gap is from HSE06 made self-consistent with it.", "Coordinates of k are in the reciprocal axes of the conventional cell."], "structure": {"cell": {"a": 6.069, "c": 27.254}, "sites": [["Cs", "6c", 0, 0, 0.3838], ["Rb", "6c", 0, 0, 0.2087], ["Hg", "3a", 0, 0, 0], ["P", "6c", 0, 0, 0.0878]], "relaxed_in": "r²SCAN+rVV10", "starting_structure": "a calculated one from the Open Quantum Materials Database"}, "values": {"band_gap_eV": 1.51, "gap_type": "indirect", "valence_top_at": "zone-boundary point k = (0.5, 0, 0.5)", "conduction_bottom_at": "Γ", "least_direct_gap_eV": 1.75, "least_direct_gap_at": "Γ", "band_gap_with_spin_orbit_eV": 1.51, "least_direct_gap_with_spin_orbit_eV": 1.72}, "ground_state": {"method": "r²SCAN+rVV10", "program": "dft", "energy_above_hull_meV_per_atom": 10, "band_gap_eV": 1.07, "band_gap_with_spin_orbit_eV": 1.07, "magnetic_order": "none"}, "run_times": {"this_property": ["HSE06 single point with band energies, 2 runs (7 atoms): 8 s (16 k-points, bands at 1 k-point) and 25 s (49 k-points, bands at 3 k-points) on 16 vCPUs (Intel Xeon).", "HSE06+SOC single point with band energies (7 atoms, 16 k-points, bands at 1 k-point): 42 s on 16 vCPUs (Intel Xeon).", "Together these used 20 vCPU-minutes."]}}